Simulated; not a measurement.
{"formula": "C8H4N4O2Pb", "space_group": "C222_1", "property": "effective masses", "method": {"name": "r²SCAN+rVV10 without spin–orbit coupling or phonons, as the bare bands' conductivity masses, averaged over each edge's carriers at 300 K", "program": "The DFT code and BoltzTraP2 26.3.1"}, "notes": ["A carrier's mass is the harmonic mean over directions.", "The distance to the next band is the least at one k-point, among the states within 0.1 eV of the edge.", "A density-of-states mass gives the effective density of states at 300 K, and can lie under the conductivity mass where a band isn't parabolic.", "Spin–orbit coupling on its heavy atoms can change the masses markedly.", "Coordinates of k are in the reciprocal axes of the conventional cell.", "The remaining notes are on the crystal's structure and ground state.", "The gap in r²SCAN+rVV10 is typically 20 to 30% too narrow, by our tests."], "caution": "Some of these results are doubtful; see the notes after them.", "values": {"electron_mass_mₑ": 14, "electron_masses_by_direction_mₑ": {"along b": 9.5, "along c": 14, "along a": 22}, "electron_density_of_states_mass_mₑ": 11, "effective_density_of_conduction_states_at_300_K_per_cm3": 9.6e+20, "conduction_bottom_at": "near k = (0.38, 1, 0)", "distance_to_the_next_conduction_band_eV": 0.0, "hole_mass_mₑ": 2.7, "hole_masses_by_direction_mₑ": {"along c": 0.99, "along a": 13, "along b": 43}, "hole_density_of_states_mass_mₑ": 8.9, "effective_density_of_valence_states_at_300_K_per_cm3": 6.6e+20, "valence_top_at": "near k = (0.39, 0.92, 0.43)", "distance_to_the_next_valence_band_eV": 0.0}, "structure": {"cell": {"a": 7.006, "b": 17.06, "c": 7.329}, "sites": [["Pb", "4b", 0, 0.0617, 0.25], ["C", "4b", 0, 0.56, 0.25], ["C", "4b", 0, 0.6455, 0.25], ["C", "4b", 0, 0.8087, 0.25], ["C", "4b", 0, 0.8954, 0.25], ["C", "8c", 0.1072, 0.3134, 0.6201], ["C", "8c", 0.1064, 0.2322, 0.62], ["O", "8c", 0.0164, 0.0672, 0.6018], ["N", "8c", 0.092, 0.4407, 0.2617], ["N", "8c", 0.1544, 0.485, 0.7287], ["H", "8c", 0.1837, 0.3456, 0.5154], ["H", "8c", 0.1905, 0.1999, 0.5209]], "relaxed_in": "r²SCAN+rVV10", "starting_structure": "a measured one from the Crystallography Open Database"}, "ground_state": {"method": "r²SCAN+rVV10", "program": "dft", "energy_above_hull_meV_per_atom": 242, "magnetic_order": "none"}, "notes_on_the_results": {"notes": ["The remaining notes are on the crystal's structure and ground state.", "Its volume ends 5% smaller than in the measured structure from which it began."], "on_the_method": {"known_error": "We have no test on bands as narrow as its electrons', whose masses depend strongly on the functional, and whose real carriers often hop as small polarons, while in our tests the holes' masses of nine semiconductors were 13% off HSE06's."}}, "run_times": {"this_property": ["r²SCAN+rVV10 single point with band energies, 6 runs (38 atoms, 24 k-points): from 20 s (bands at 27 k-points) to 73 s (bands at 320 k-points) on 16 vCPUs (AMD EPYC), summing to 5.2 min.", "r²SCAN+rVV10 single point with band energies (38 atoms, 24 k-points, bands at 2 k-points): 23 s on 4 vCPUs (AMD EPYC).", "BoltzTraP2, band interpolation and Boltzmann transport (38 atoms, 7 bands, 660 irreducible k-points): 14 s on 4 vCPUs (Intel Xeon).", "Together these used 85 vCPU-minutes."]}}